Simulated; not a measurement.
{"material": "amorphous SiO₂/largely crystalline HfO₂ with an oxide layer of 75% Ga and 25% Ge", "family": "dipole layers between amorphous silica and largely crystalline hafnia", "design": {"dopant": "Ge", "codopant": "Ga", "share": 75}, "added_cations_1e14_per_cm2": {"Ga": 5.44, "Ge": 1.81}, "method": "Learned potentials made this structure. NEP89 quenched the two films, and PET-MAD relaxed them, and then, with every mass set to 25 u, melted the middle of the stack at 5000 K, held it at 3200 K for 4.5 ps, cooled it to 1400 K in 9 ps and then to 100 K, and relaxed it. r²SCAN at 500 eV (PAW, Γ point, dipole correction) then relaxed it for up to 12 steps, towards 0.12 eV/Å. Atoms tagged 0 stayed where the potentials put them, and those tagged 2 moved as one body. The undoped stacks' and crystalline oxides' values were calculated beforehand in the DFT code, with the same PAW files. A threshold shift is the vacuum step of a blank, which is the same stack with a layer of HfO₂, less this stack's.", "check_against_measurements": "This method missed its check: for six elements, differences between mean shifts were 0.32 V off, where 0.25 was allowed and predicting no change gives 0.44. That supports a large change's direction, and not its size. The other quantities are unchecked. No measured shift was compared for Ga. No measured shift was compared for Ge.", "limits": "There is no silicon channel, gate metal or fixed charge, and the layer was put at the interface by hand. The potentials have no explicit long-range electrostatics. PET-MAD's energies favour large dipoles more than r²SCAN's do, so it probably exaggerates differences between layers. The slab's free faces can set its gap. The melt's height is fixed by an assumed volume for each oxide, which the added thickness mostly repeats.", "note": "This is one small glass. Its step scatters from glass to glass by 0.6 to 1.2 V, depending on the layer, so only the mean of many is a prediction. A state's shares are as the DFT code divides it among the atoms, and another division would give other shares.", "zero_of_the_shifts": "The blank only adds HfO₂ to HfO₂, which should shift nothing, yet its vacuum step lies 0.26 ± 0.05 V from that of the stack with no layer, for an unknown cause. So the zero of these shifts is unsure by about that much, and those from the blank were mostly more negative than the measured ones.", "threshold_shift_of_all_cells_V": {"mean": 0.175, "standard_error": 0.072, "cells": 128, "mean_from_the_stack_with_no_layer": 0.44}, "r2SCAN": {"vacuum_step_hafnia_less_silica_eV": -0.921, "slab_gap_eV": 3.791, "highest_filled_state_shares": {"O": 0.95, "Si": 0.0, "Hf": 0.04, "Ga": 0.0, "Ge": 0.0}, "lowest_empty_state_shares": {"O": 0.56, "Si": 0.05, "Hf": 0.1, "Ga": 0.14, "Ge": 0.15}, "threshold_shift_V": -0.507, "largest_force_left_eV_per_angstrom": 0.039, "dopants": {"Ga": {"effective_coordination_number": 4.11, "oxygen_bond_angstrom": 1.871, "share_of_its_oxygens_on_Si": 0.38, "share_of_its_oxygens_on_Hf": 0.62}, "Ge": {"effective_coordination_number": 3.97, "oxygen_bond_angstrom": 1.764, "share_of_its_oxygens_on_Si": 0.62, "share_of_its_oxygens_on_Hf": 0.5}}, "Si_O_Si_bridges": 39, "oxygens_on_one_Si": 18, "O_O_bonds": 0}, "structure_from_the_learned_potentials": {"cell_angstrom": [10.5, 10.5, 29.0], "elements": "O Si Si Si O O O Si O O O Si Si O Si O Si Si Si O Si O O Si O O O Si Si O O O O O Si O O Si O O Si O O O O Si O O Si O O O O Si O Si O O O Si Si O O Si O O O O O O O O O O O O O O O Hf O O O Hf O O O Hf O O Hf O Hf O O O O Hf O O O Hf O O Hf O O Hf Hf Hf O O O Hf O Hf O O O O O Hf Hf Hf Hf O O O Hf Hf O O Hf O O O Hf Hf Hf O Hf O O O O O O O Ga Ga O O Ga O O O Ge Ga Ge O O Ga Ga O O", "tags": "001111000001101110010001101001100011101001111100110101001111100011011110122121111112121212212111211222211221211221212212121221111222122211212221111111111111111111111", "positions_angstrom": [[3.377, 3.662, 6.094], [4.443, 4.417, 7.078], [7.314, 6.819, 9.118], [0.763, 1.006, 13.254], [9.799, 8.406, 12.148], [9.208, 0.2, 15.974], [4.053, 10.207, 8.543], [3.452, 9.07, 7.54], [10.32, 10.194, 5.908], [0.429, 7.787, 7.191], [9.6, 4.135, 7.405], [3.326, 10.099, 12.578], [4.812, 0.172, 9.876], [0.727, 4.237, 5.45], [4.424, 3.68, 16.529], [4.736, 1.781, 9.942], [8.698, 1.106, 14.685], [1.226, 7.245, 8.539], [0.24, 4.218, 8.524], [3.724, 2.897, 15.302], [5.361, 7.169, 7.022], [0.87, 9.965, 8.362], [9.397, 2.346, 5.417], [0.13, 7.21, 11.407], [0.902, 1.241, 10.113], [4.699, 8.564, 6.636], [5.027, 4.0, 11.253], [9.644, 3.925, 5.818], [10.428, 0.563, 9.038], [9.705, 0.496, 13.484], [9.07, 0.042, 9.811], [4.219, 6.012, 6.955], [7.773, 5.666, 8.05], [6.551, 6.678, 6.03], [1.104, 2.677, 10.813], [3.334, 4.457, 17.543], [0.02, 3.638, 10.029], [0.819, 9.331, 6.862], [5.208, 7.799, 15.357], [2.749, 7.837, 8.377], [1.814, 3.294, 6.297], [8.168, 8.179, 9.416], [0.81, 2.4, 12.409], [1.677, 10.344, 12.581], [7.867, 6.587, 13.019], [1.05, 6.576, 14.026], [6.019, 4.172, 6.685], [0.948, 5.666, 8.635], [7.79, 9.593, 10.177], [6.384, 10.253, 9.714], [9.992, 1.498, 7.784], [7.413, 9.324, 11.778], [1.41, 1.772, 5.886], [4.136, 3.273, 10.09], [2.364, 9.515, 6.411], [7.235, 5.285, 6.54], [8.342, 5.384, 15.881], [2.601, 3.237, 10.64], [0.684, 7.748, 10.0], [5.976, 4.007, 12.588], [8.099, 5.621, 11.689], [4.112, 3.984, 8.602], [5.928, 7.349, 8.55], [10.37, 1.303, 6.203], [7.09, 6.106, 10.534], [5.959, 2.755, 13.543], [1.483, 3.366, 7.895], [3.914, 0.869, 13.321], [3.996, 9.994, 11.102], [7.576, 4.17, 12.121], [1.318, 6.827, 12.428], [8.346, 4.826, 5.424], [1.821, 1.541, 20.002], [3.439, 5.411, 21.766], [10.438, 0.16, 21.763], [8.643, 1.688, 19.915], [6.938, 7.938, 21.576], [4.88, 4.157, 19.731], [9.608, 5.935, 11.208], [3.417, 8.286, 19.451], [5.319, 6.854, 19.991], [1.585, 3.989, 19.341], [3.739, 7.062, 17.967], [10.439, 3.937, 23.151], [5.104, 0.229, 15.897], [8.687, 2.644, 23.523], [9.54, 3.873, 18.336], [1.688, 1.274, 22.045], [1.512, 9.281, 19.548], [5.188, 7.896, 23.531], [3.439, 3.936, 23.148], [0.162, 5.249, 14.079], [5.19, 1.273, 22.046], [0.134, 6.291, 17.855], [2.499, 1.846, 17.596], [7.166, 0.567, 14.485], [3.437, 2.685, 21.562], [8.751, 0.148, 18.094], [2.413, 9.122, 15.821], [1.692, 5.084, 23.582], [3.438, 0.158, 21.76], [8.689, 6.529, 22.063], [1.688, 2.643, 23.516], [5.449, 4.926, 16.25], [6.586, 6.227, 14.996], [8.689, 10.34, 23.579], [10.439, 5.413, 21.77], [6.976, 8.151, 19.384], [10.438, 9.193, 23.158], [0.461, 9.433, 15.74], [0.864, 3.846, 16.287], [5.189, 2.642, 23.517], [10.431, 2.689, 21.564], [8.601, 5.58, 17.982], [5.189, 5.082, 23.581], [0.087, 7.851, 19.355], [10.43, 7.94, 21.577], [8.686, 7.897, 23.538], [7.135, 1.384, 18.008], [6.937, 2.686, 21.563], [7.642, 8.335, 14.626], [8.688, 1.276, 22.048], [6.693, 2.759, 19.43], [5.191, 6.525, 22.059], [6.94, 3.936, 23.151], [8.691, 9.268, 19.521], [1.747, 6.853, 19.954], [0.062, 1.047, 18.178], [5.289, 0.305, 17.993], [3.439, 9.192, 23.155], [6.941, 5.412, 21.768], [1.69, 10.339, 23.576], [10.489, 2.621, 19.482], [5.188, 10.338, 23.577], [1.686, 7.897, 23.53], [8.69, 5.084, 23.583], [5.151, 5.687, 18.374], [3.375, 2.911, 19.308], [6.939, 9.191, 23.157], [1.214, 1.11, 14.857], [1.689, 6.526, 22.06], [6.94, 0.158, 21.763], [3.436, 7.936, 21.574], [8.72, 6.692, 19.77], [5.015, 2.606, 17.609], [6.85, 6.849, 17.773], [8.949, 2.669, 14.874], [3.442, 9.992, 18.211], [1.808, 0.318, 18.554], [6.544, 9.538, 15.555], [3.65, 8.69, 13.31], [10.314, 8.947, 17.509], [1.382, 4.942, 17.772], [7.034, 4.483, 18.582], [6.961, 9.485, 17.4], [5.692, 5.325, 13.54], [8.254, 8.344, 12.951], [9.766, 4.235, 15.261], [3.475, 8.045, 14.933], [5.394, 9.341, 19.479], [0.198, 7.845, 14.667], [5.184, 1.431, 14.441], [1.988, 2.389, 15.932], [5.054, 1.495, 19.829], [2.519, 6.55, 14.781]]}, "structure_after_r2SCAN": {"cell_angstrom": [10.5, 10.5, 29.0], "elements": "O Si Si Si O O O Si O O O Si Si O Si O Si Si Si O Si O O Si O O O Si Si O O O O O Si O O Si O O Si O O O O Si O O Si O O O O Si O Si O O O Si Si O O Si O O O O O O O O O O O O O O O Hf O O O Hf O O O Hf O O Hf O Hf O O O O Hf O O O Hf O O Hf O O Hf Hf Hf O O O Hf O Hf O O O O O Hf Hf Hf Hf O O O Hf Hf O O Hf O O O Hf Hf Hf O Hf O O O O O O O Ga Ga O O Ga O O O Ge Ga Ge O O Ga Ga O O", "tags": "001111000001101110010001101001100011101001111100110101001111100011011110122121111112121212212111211222211221211221212212121221111222122211212221111111111111111111111", "positions_angstrom": [[3.377, 3.662, 6.094], [4.443, 4.417, 7.078], [7.347, 6.863, 9.076], [0.897, 1.037, 13.154], [9.93, 8.468, 12.095], [9.363, 0.316, 15.818], [4.053, 10.207, 8.543], [3.452, 9.07, 7.54], [10.32, 10.194, 5.908], [0.429, 7.787, 7.191], [9.6, 4.135, 7.405], [3.449, 10.13, 12.526], [4.866, 0.186, 9.832], [0.727, 4.237, 5.45], [4.607, 3.812, 16.296], [4.773, 1.791, 9.924], [8.838, 1.17, 14.518], [1.226, 7.245, 8.539], [0.24, 4.218, 8.524], [3.886, 3.032, 15.08], [5.361, 7.169, 7.022], [0.87, 9.965, 8.362], [9.397, 2.346, 5.417], [0.256, 7.259, 11.384], [0.922, 1.263, 10.085], [4.699, 8.564, 6.636], [5.114, 4.036, 11.186], [9.644, 3.925, 5.818], [10.428, 0.563, 9.038], [9.853, 0.497, 13.357], [9.091, 0.07, 9.822], [4.219, 6.012, 6.955], [7.773, 5.666, 8.05], [6.551, 6.678, 6.03], [1.15, 2.702, 10.769], [3.541, 4.616, 17.308], [0.028, 3.646, 10.026], [0.819, 9.331, 6.862], [5.402, 7.916, 15.229], [2.749, 7.837, 8.377], [1.814, 3.294, 6.297], [8.206, 8.236, 9.266], [0.896, 2.45, 12.364], [1.807, 10.378, 12.485], [8.047, 6.623, 12.976], [1.253, 6.635, 13.939], [6.019, 4.172, 6.685], [0.948, 5.666, 8.635], [7.819, 9.603, 10.099], [6.433, 10.287, 9.634], [9.992, 1.498, 7.784], [7.474, 9.273, 11.684], [1.41, 1.772, 5.886], [4.183, 3.284, 10.079], [2.364, 9.515, 6.411], [7.235, 5.285, 6.54], [8.548, 5.447, 15.67], [2.648, 3.258, 10.618], [0.714, 7.81, 9.96], [6.106, 4.086, 12.489], [8.238, 5.671, 11.634], [4.112, 3.984, 8.602], [5.928, 7.349, 8.55], [10.37, 1.303, 6.203], [7.209, 6.232, 10.534], [6.127, 2.833, 13.447], [1.483, 3.366, 7.895], [4.027, 0.941, 13.208], [4.128, 9.965, 11.068], [7.701, 4.21, 11.987], [1.503, 6.917, 12.34], [8.346, 4.826, 5.424], [2.062, 1.702, 19.76], [3.687, 5.599, 21.514], [10.686, 0.348, 21.51], [8.892, 1.842, 19.663], [7.186, 8.126, 21.323], [5.114, 4.328, 19.485], [9.751, 5.974, 11.171], [3.648, 8.441, 19.2], [5.559, 7.017, 19.724], [1.808, 4.147, 19.1], [3.993, 7.253, 17.68], [10.687, 4.125, 22.899], [5.27, 0.323, 15.741], [8.935, 2.831, 23.27], [9.732, 4.024, 18.134], [1.937, 1.461, 21.793], [1.732, 9.43, 19.279], [5.436, 8.083, 23.279], [3.687, 4.123, 22.896], [0.381, 5.299, 13.937], [5.438, 1.46, 21.793], [0.364, 6.43, 17.604], [2.745, 1.993, 17.382], [7.319, 0.615, 14.303], [3.685, 2.872, 21.31], [8.967, 0.313, 17.922], [2.54, 9.2, 15.756], [1.94, 5.271, 23.33], [3.687, 0.345, 21.507], [8.937, 6.717, 21.81], [1.936, 2.831, 23.264], [5.658, 5.035, 16.04], [6.796, 6.33, 14.858], [8.937, 10.528, 23.327], [10.688, 5.601, 21.518], [7.206, 8.315, 19.121], [10.686, 9.38, 22.906], [0.603, 9.52, 15.569], [1.045, 3.916, 16.113], [5.437, 2.83, 23.265], [10.679, 2.876, 21.312], [8.831, 5.737, 17.738], [5.437, 5.27, 23.329], [0.315, 8.001, 19.125], [10.678, 8.127, 21.324], [8.934, 8.084, 23.285], [7.358, 1.555, 17.776], [7.185, 2.874, 21.311], [7.838, 8.416, 14.544], [8.936, 1.464, 21.796], [6.944, 2.94, 19.185], [5.439, 6.712, 21.807], [7.188, 4.123, 22.898], [8.895, 9.444, 19.347], [1.998, 7.013, 19.694], [0.302, 1.188, 17.933], [5.518, 0.464, 17.819], [3.687, 9.379, 22.902], [7.189, 5.599, 21.515], [1.938, 10.526, 23.324], [10.732, 2.776, 19.23], [5.436, 10.526, 23.325], [1.934, 8.084, 23.277], [8.939, 5.272, 23.331], [5.383, 5.841, 18.127], [3.607, 3.082, 19.082], [7.187, 9.378, 22.905], [1.363, 1.162, 14.741], [1.937, 6.713, 21.807], [7.188, 0.346, 21.51], [3.684, 8.124, 21.322], [8.944, 6.864, 19.511], [5.226, 2.756, 17.368], [7.085, 6.996, 17.469], [9.105, 2.737, 14.648], [3.684, 10.165, 18.027], [2.045, 0.479, 18.321], [6.697, 9.619, 15.414], [3.762, 8.75, 13.294], [10.436, 9.064, 17.325], [1.612, 5.092, 17.526], [7.253, 4.67, 18.355], [7.176, 9.627, 17.243], [5.857, 5.42, 13.405], [8.389, 8.39, 12.868], [9.951, 4.277, 15.084], [3.64, 8.112, 14.924], [5.628, 9.508, 19.294], [0.38, 7.886, 14.564], [5.319, 1.507, 14.295], [2.179, 2.488, 15.73], [5.305, 1.683, 19.595], [2.704, 6.604, 14.725]]}, "run_times": ["melt and quench of 2 cells with the learned potential PET-MAD, 64 runs (165 atoms): 2,608 to 5,691 s each on 4 vCPUs (AMD EPYC, Intel Xeon).", "r²SCAN relaxation, 128 runs (165 atoms): 103 to 816 s each on 16 vCPUs (AMD EPYC, Intel Xeon).", "HSE06 single point, 4 runs (165 atoms): 396 to 759 s each on 16 vCPUs (AMD EPYC)."]}